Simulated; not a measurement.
{"formula": "CaZn3Si2", "space_group": "C2/m", "property": "electric field gradients and quadrupole couplings", "method": {"name": "r²SCAN", "program": "dft", "known_error": "In our tests on 74 crystals, 83 quadrupole couplings of various elements lay typically 10% from the measured ones, and within 25% four times in five, though small ones can be far off."}, "notes": ["The gradients are for atoms at rest. Vzz is the tensor's principal value of largest size. A coupling is the size of eQVzz/h, for the isotope's tabulated quadrupole moment Q (Stone, IAEA, INDC(NDS)-0833, 2021). A site's number counts its element's sites in the structure's order."], "caution": "Some of these results are doubtful; see the notes after them.", "structure": {"cell": {"a": 15.694, "b": 4.078, "c": 7.274, "beta": 113.46}, "sites": [["Ca", "4i", 0.1467, 0, 0.0705], ["Zn", "4i", 0.0431, 0, 0.385], ["Zn", "4i", 0.326, 0, 0.5692], ["Zn", "4i", 0.3823, 0, 0.2759], ["Si", "4i", 0.2002, 0, 0.6864], ["Si", "4i", 0.4895, 0, 0.8298]], "relaxed_in": "r²SCAN", "starting_structure": "a calculated one from the Alexandria database"}, "values": {"sites": {"Ca": {"Vzz_1e21_V_per_m2": -0.55, "asymmetry": 0.7, "isotope": "43Ca", "quadrupole_coupling_size_MHz": 0.544, "highest_NQR_line_MHz": 0.111}, "Zn1": {"Vzz_1e21_V_per_m2": -2.05, "asymmetry": 0.27, "Vzz_axis": "at 58° to its shortest bond (to Si)", "isotope": "67Zn", "quadrupole_coupling_size_MHz": 6.05, "highest_NQR_line_MHz": 1.79}, "Zn2": {"Vzz_1e21_V_per_m2": -2.73, "asymmetry": 0.81, "Vzz_axis": "towards a neighbouring Si", "isotope": "67Zn", "quadrupole_coupling_size_MHz": 8.06, "highest_NQR_line_MHz": 2.2}, "Zn3": {"Vzz_1e21_V_per_m2": 6.72, "asymmetry": 0.51, "Vzz_axis": "at 84° to its shortest bond (to Si)", "isotope": "67Zn", "quadrupole_coupling_size_MHz": 19.8, "highest_NQR_line_MHz": 5.69}, "Si1": {"Vzz_1e21_V_per_m2": -0.79, "asymmetry": 0.32}, "Si2": {"Vzz_1e21_V_per_m2": 1.4, "asymmetry": 0.56}}}, "ground_state": {"method": "r²SCAN", "program": "dft", "energy_above_hull_meV_per_atom": 99, "magnetic_order": "none"}, "notes_on_the_results": {"notes": ["At Zn1, a coarser mesh of k-points changes the gradient by 5%.", "At Ca, Si1 and Si2, a coarser mesh of k-points may change the gradient by up to a quarter, or by 0.04 × 10²¹ V/m² where it is small.", "Where the asymmetry is near 1, Vzz's sign and axis say little."]}, "run_times": {"this_property": ["r²SCAN single point with electric field gradients, 2 runs (12 atoms): 12 s (432 k-points) and 31 s (1,024 k-points) on 16 vCPUs (Intel Xeon)."]}}